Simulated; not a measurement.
{"formula": "Na6(PO4)2·H2O", "space_group": "C2/c", "property": "dielectric response", "method": {"name": "r²SCAN perturbation theory, at 0 K", "program": "dft", "known_error": "In our tests against measurements, in r²SCAN, electronic permittivities of main-group and closed-shell compounds were typically 4% too high (65 crystals), and static ones under 20 were 4% off (85, mostly measured at room temperature), but no tested crystal was molecular or hydrogen-bonded."}, "notes": ["Harmonic stretches of bonds to H lie several per cent above the real ones.", "Any group that turns in the real crystal, and would add to the static permittivity, is held here in one orientation.", "The indices and the reflectance, at normal incidence, hold well below the gap and above the vibrations, and the polarisability is by Clausius and Mossotti's relation. A single permittivity is a mean over directions, and the single index and the reflectance follow from the mean electronic permittivity. The principal indices are listed lowest first, and the birefringence is their spread.", "Tensors have x along a and y in the plane of a and b, and a Born tensor is that of the atom at its site's listed position, with a row for each direction of the field. An element's sites are numbered in the structure's order.", "The listed frequencies are harmonic, at Γ and transverse, with each degenerate set given once. Stability away from Γ wasn't calculated.", "The remaining notes are on the crystal's structure and ground state.", "The gap in r²SCAN is typically 20 to 30% too narrow, by our tests."], "values": {"static_permittivity": 7.57, "electronic_permittivity": 2.3, "ionic_permittivity": 5.27, "refractive_index": 1.52, "principal_refractive_indices": [1.508, 1.509, 1.536], "birefringence": 0.028, "reflectance_below_the_gap": 0.042, "electronic_polarisability_Å3_per_formula_unit": 15.3, "static_permittivity_tensor": [[10.3, 0, 0.78], [0, 6.17, 0], [0.78, 0, 6.24]], "electronic_permittivity_tensor": [[2.33, 0, 0.04], [0, 2.27, 0], [0.04, 0, 2.3]], "born_charges_e": [{"site": "Na1", "mean": 1.1, "tensor": [[1.1, 0, 0.02], [-0.03, 1.13, -0.03], [0.02, -0.05, 1.05]]}, {"site": "Na2", "mean": 1.07, "tensor": [[1.02, 0, -0.05], [0.03, 1.08, -0.03], [-0.03, 0.03, 1.09]]}, {"site": "Na3", "mean": 1.03, "tensor": [[1.05, 0.02, -0.03], [0.05, 1.03, 0.06], [-0.05, 0.04, 1.03]]}, {"site": "H", "mean": 0.65, "tensor": [[0.95, 0.33, 0.36], [0.19, 0.39, 0.13], [0.44, 0.25, 0.62]]}, {"site": "P", "mean": 3.0, "tensor": [[3.0, -0.11, 0.11], [0, 2.9, -0.02], [0.02, -0.07, 3.09]]}, {"site": "O1", "mean": -1.22, "tensor": [[-1.55, 0, -0.3], [0, -0.92, 0], [-0.44, 0, -1.2]]}, {"site": "O2", "mean": -1.53, "tensor": [[-1.98, 0.31, 0.32], [0.27, -1.25, -0.1], [0.3, -0.08, -1.34]]}, {"site": "O3", "mean": -1.54, "tensor": [[-1.22, -0.06, -0.18], [-0.06, -1.44, -0.42], [-0.12, -0.44, -1.95]]}, {"site": "O4", "mean": -1.54, "tensor": [[-1.53, 0.48, 0.1], [0.47, -1.85, -0.18], [0.12, -0.18, -1.24]]}, {"site": "O5", "mean": -1.63, "tensor": [[-1.62, 0.23, -0.49], [0.2, -1.53, 0.33], [-0.48, 0.35, -1.74]]}], "infrared_active_frequencies_cm-1": [55, 65, 83, 89, 113, 122, 124, 136, 146, 152, 153, 157, 165, 174, 178, 194, 195, 204, 207, 221, 232, 236, 240, 243, 248, 256, 267, 290, 293, 320, 415, 418, 443, 445, 544, 549, 564, 573, 577, 587, 761, 902, 923, 933, 935, 995, 1014, 1020, 1021, 1045, 1095, 1646, 3220, 3227], "permittivity_that_each_adds": [0.05, 0.0, 0.76, 0.23, 0.0, 0.03, 0.6, 0.46, 0.21, 0.19, 0.01, 0.19, 0.18, 0.11, 0.02, 0.01, 0.04, 0.13, 0.19, 0.01, 0.03, 0.35, 0.01, 0.27, 0.06, 0.08, 0.38, 0.01, 0.02, 0.03, 0.01, 0.0, 0.0, 0.0, 0.07, 0.01, 0.04, 0.03, 0.02, 0.0, 0.04, 0.06, 0.0, 0.0, 0.01, 0.09, 0.09, 0.05, 0.01, 0.05, 0.0, 0.0, 0.0, 0.02], "other_optical_frequencies_cm-1": [66, 67, 79, 90, 109, 112, 117, 125, 128, 139, 143, 157, 161, 170, 174, 176, 185, 188, 194, 198, 208, 215, 228, 233, 239, 243, 244, 259, 263, 272, 273, 294, 317, 415, 416, 435, 436, 555, 557, 571, 572, 589, 590, 763, 920, 924, 932, 937, 1014, 1021, 1022, 1023, 1078, 1079, 1646, 3220, 3241], "highest_polar_longitudinal_frequency_cm-1": 3272}, "measured": ["Measured on Na6(PO4)2(H2O)1 (phase not stated): refractive index 1.525 (at 589 nm, along c).", "Measured on Na6(PO4)2(H2O)1 (phase not stated): refractive index 1.499 (at 589 nm, in the basal plane)."], "structure": {"cell": {"a": 9.544, "b": 5.396, "c": 16.846, "beta": 102.96}, "sites": [["Na", "8f", -0.0011, 0.0948, 0.0983], ["Na", "8f", 0.1485, 0.3316, 0.7845], ["Na", "8f", 0.1837, 0.4731, 0.952], ["H", "8f", 0.0834, 0.1513, 0.2717], ["P", "8f", 0.1576, 0.3872, 0.6132], ["O", "4e", 0, 0.0425, 0.25], ["O", "8f", 0.0314, 0.4785, 0.6487], ["O", "8f", 0.1015, 0.2332, 0.5351], ["O", "8f", 0.2454, 0.3884, 0.0936], ["O", "8f", 0.2428, 0.2819, 0.3238]], "relaxed_in": "r²SCAN", "starting_structure": "a measured one from the Crystallography Open Database"}, "ground_state": {"method": "r²SCAN", "program": "dft", "energy_above_hull_meV_per_atom": 0, "magnetic_order": "none"}, "notes_on_the_results": {"notes": ["Of the 5.27 that the ions add to the mean permittivity, 0.76 comes from the vibration at 83 cm⁻¹ (kinetic energy 49% O and 48% Na), 0.60 from that at 124 cm⁻¹ (49% Na and 49% O) and 0.46 from that at 136 cm⁻¹ (50% Na and 48% O). The polar vibrations' mean frequency, weighted by what each adds and taken over inverse squares, is 139 cm⁻¹. That leaves out those under 83 cm⁻¹, which together add only 0.05.", "The lowest optical vibration's kinetic energy is 41% O, 41% Na and 18% P, and the highest one's 92% H.", "The structure's symmetry forbids piezoelectricity."]}, "run_times": {"this_property": ["r²SCAN DFPT Γ-point phonons, permittivity and Born charges with their ground state (38 atoms, 24 k-points): 48 min on 16 vCPUs (Intel Xeon)."]}}